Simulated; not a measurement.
{"series": "Guests put into the same voids of amorphous TaC, in which only the guest changes", "guest": "Mg", "host": "amorphous TaC", "what": "One extra Mg atom, put in turn into each cell's roomiest void and the roomiest that lies 4.5 Å or more from that, and the lowest way that was found out of the place in which it comes to rest. That can be the site of a host atom, which it has pushed away. These are single hops, often uphill or with neighbours moving too, and not a path across the film.", "method": "Plane-wave PAW DFT in our DFT code, in neutral cells at the host's own lattice, with a Gaussian smearing of 0.1 eV and no vibrational terms. r²SCAN relaxed the atoms to about 0.025 eV/Å, and ran climbing-image elastic bands to 0.06, at the one k-point (¼, ¼, ¼) and without the program's default test that a top has only one unstable direction. Its energies are single points with a search for lower electronic states, on a shifted 2×2×2 mesh, with a smooth cutoff centred on 510 eV, and are extrapolated to no smearing. PBEsol and RPBE have the same structures, scaled to the host's volume in that functional, with no relaxation or search of their own, so a very low barrier can come out negative. They start from r²SCAN's state, or for a foreign guest from V to Ni afresh, with a moment on it.", "search": "The learned potential PET-MAD-S 1.6 let the guest fall, up to six times, to any lower state that it found within 2 Å or behind a barrier under 0.3 eV. It then pulled it in up to 16 directions until it rested in a well 2 Å or more away, and relaxed up to six of those paths. r²SCAN ran up to four of the lowest. From r²SCAN's start, another learned potential then made bands to up to 32 points around the guest, and r²SCAN ran up to three of the lowest. Where r²SCAN met a lower start, both searches proposed again from there, for up to six rounds in all. r²SCAN's lowest band from the last start that moves the guest 1.8 Å or more is given, with any that ends in a well preferred.", "definitions": "The solution energy is the cell's with the guest, less the host's and that of an atom of the guest's element. Where the host relaxed to a lower state once the guest was taken out, that state is the reference (host_settled_by_eV). The barrier is the path's top over its start, and the top over the element is the sum of those two. Any settling of the glass along the path counts in its top and end. Where the guest's resting place includes the chief moves of a still lower state, which the same cell reached once a guest was taken out in another run, that one is the reference (host_settled_in_another_run_by_eV). An element's reference is its crystal, relaxed in each functional: hexagonal close-packed Mg. A rate is (kT/h) exp(−barrier/kT), with that prefactor assumed, for a guest that is already at the start. It ignores the hop back, and so is no rate of diffusion. Neighbours lie within 0.45 Å of the sum of the two covalent radii. Charges and volumes are Bader's, and are null where the program warned of unstable basins at or beside the guest, and for Be, whose charges proved erratic. Moments are Hirshfeld's, and in a host that is otherwise no magnet a small one on the cell alone may be an artefact. atoms_near lists those within 3.6 Å of the guest, by their x, y and z from it in Å. band is at the one k-point, and gives each image's distance of the guest from its start in Å, and its energy in eV. Of the other bands, an unfinished one was usually stopped as too high, so its top is no saddle, and one to no well ends under 0.05 eV below its top. band's_warnings are the program's own codes. estimated_change_at_a_relaxed_volume_eV comes from the pressures and the bulk modulus, and isn't included in any value.", "lab_check": "This missed its check. It rests on three loose measurements of Cu's activation energy, with a mark of 25% on average. The last probably includes the energy of solution, and our mean top over the element is 58% under it. We found no value that we could use for amorphous Ta–N, Ta–Si–N, Ti–Si–N, W–N or a carbide. In 32 scored cases in metallic glasses the same barrier was on average 53% off, and too low in all. So these single hops' barriers and rates shouldn't be taken for those of long-range diffusion. No solution energy was checked.", "known_errors": "Sites differ, so in nitrides and carbides a case's mean solution energy has a standard error of about 0.24 eV (34% of its typical size), and its mean barrier one of 0.23 eV (18%). In other hosts those are 0.16 eV (26%) and 0.18 eV (16%). A missed path leaves a barrier too high, and a missed site leaves a solution energy too high and usually its barrier too low. A settling of the glass that no run exposed counts as binding, and leaves a solution energy too low. The later rounds of the search lowered the first round's top by over 0.1 eV in 161 of 791 voids. In 5% of hops the motion across the top is chiefly the host's, so the barrier of the guest's own step may differ. In 15 cases, a search twice as hard from another seed moved 90 solution energies by a mean of 0.24 eV (31% of their mean size): 22 down and 14 up by over 0.1 eV, and at worst by 2.0. It moved 88 barriers by a mean of 0.29 eV (22% of their mean size): 22 down and 24 up by over 0.1 eV, and at worst by 2.5. It moved those 15 cases' mean barriers by a mean of 0.16 eV (12% of their mean size). Going from the one k-point to the mesh moved 1309 barriers of voids and vacancies by a mean of 0.05 eV (5% of their mean size), and a 3×3×3 mesh then moved 16 voids' barriers by a mean of 0.02 eV (1% of their mean size). VASP's r²SCAN, on the same structures, differed from 23 barriers by a mean of 0.005 eV (0.5% of their mean size). The test of a top's order left 13 voids' barriers unchanged, 12 of them in metallic glasses. Three more, in trial cells of nitrides, gave no comparison, as the repeat found a lower start. No larger cell was tried.", "the_host": {"cells": "3 periodic cells with no surface, chosen from four or five for a low energy and no strong Bragg peak, though so small a cell can be partly ordered or demixed. Learned potentials quenched them from the melt (NEP89, under 1 GPa, at about 800 K/ps; PET-MAD-S 1.6 at about 400 K/ps). The learned PET-MAD-S 1.6 annealed each briefly and kept whichever of 440 or more local disturbances, swaps of unlike atoms among them, lowered it, and r²SCAN relaxed it to about zero stress. Such a glass can still settle further, and a deposited film can be more porous, less pure or crystalline.", "atoms_in_a_cell": {"C": 56, "Ta": 56}, "in_r²SCAN_without_spin": {"density_g_cm3": 13.17, "one_cell's_rough_bulk_modulus_GPa": 240, "states_at_the_Fermi_level_per_eV_and_atom": 0.29, "mean_Bader_charges_e": {"C": -1.66, "Ta": 1.66}}}, "over_the_voids": {"solution_energy_eV": {"count": 6, "mean": {"PBEsol": -0.77, "RPBE": -0.35}, "r²SCAN's_range": [0.21], "r²SCAN's_standard_error": 0.26, "methods'_agreement_beyond_0.05_eV": {"on_each_member's_sign": {"agree": 4, "disagree": 2}, "on_each_pair's_order": {"agree": 15, "disagree": 0}}}, "barrier_eV": {"count": 6, "mean": {"r²SCAN": 1.93, "PBEsol": 1.9, "RPBE": 1.81}, "r²SCAN's_range": [0.71, 3.41], "r²SCAN's_standard_error": 0.39, "methods'_agreement_beyond_0.05_eV": {"on_each_member's_sign": {"agree": 6, "disagree": 0}, "on_each_pair's_order": {"agree": 12, "disagree": 1, "too_close_to_tell": 2}}}, "top_over_the_element_eV": {"count": 6, "mean": {"PBEsol": 1.14, "RPBE": 1.46}, "r²SCAN's_standard_error": 0.52, "methods'_agreement_beyond_0.05_eV": {"on_each_member's_sign": {"agree": 6, "disagree": 0}, "on_each_pair's_order": {"agree": 13, "disagree": 1, "too_close_to_tell": 1}}}}, "voids": [{"cell": 1, "solution_energy_eV": {"PBEsol": -1.07, "RPBE": -0.67}, "barrier_eV": {"r²SCAN": 3.41, "PBEsol": 3.07, "RPBE": 3.2}, "top_over_the_element_eV": {"PBEsol": 2.0, "RPBE": 2.52}, "end_over_start_eV": {"r²SCAN": 2.93, "PBEsol": 2.7, "RPBE": 2.82}, "log10_of_the_hop's_rate_per_s": {"100 °C": {"r²SCAN": -33.1, "PBEsol": -28.6, "RPBE": -30.3, "spread": 4.5}, "400 °C": {"r²SCAN": -12.4, "PBEsol": -9.9, "RPBE": -10.8, "spread": 2.5}}, "host_settled_in_another_run_by_eV": {"r²SCAN": 0.82}, "in_r²SCAN": {"start's_distance_from_the_void_Å": 1.6, "at_the_start": {"neighbours": {"C": {"count": 3, "shortest_Å": 2.24, "mean_Å": 2.34}, "Ta": {"count": 8, "shortest_Å": 3.01, "mean_Å": 3.18}}, "charge_e": 1.64, "volume_Å³": 6.1, "moment_μB": 0.0, "atoms_near": "C 0.00 -1.56 -1.61; C -0.60 0.40 2.14; C 2.29 0.70 -0.76; C -0.62 -2.51 1.25; Ta -2.54 1.04 1.24; Ta 0.73 -1.27 2.64; C -2.89 -0.78 0.44; Ta -0.63 -0.07 -2.97; Ta 2.11 -1.07 -1.98; Ta 1.01 -2.93 0.05; Ta 3.17 -0.52 0.77; Ta 1.56 1.83 -2.39; Ta 1.20 1.67 2.78"}, "host_atoms_displaced_over_1_Å_at_the_start": {"C": 2, "Ta": 1}, "rise_in_the_cell's_pressure_on_insertion_GPa": 0.95, "estimated_change_at_a_relaxed_volume_eV": {"solution_energy": -0.05, "barrier": 0.02}, "at_the_top": {"neighbours": {"C": {"count": 2, "shortest_Å": 2.12, "mean_Å": 2.36}, "Ta": {"count": 6, "shortest_Å": 2.79, "mean_Å": 3.17}}, "charge_e": 1.61, "volume_Å³": 6.8, "moment_μB": 0.0, "atoms_near": "C -1.47 -1.16 0.99; C 1.76 -0.52 -1.85; C 0.78 2.28 1.08; C 2.49 -0.18 0.98; Ta 2.39 1.31 -0.61; Ta -3.02 -0.17 -0.03; Ta 2.64 -1.75 -0.39; Ta -0.04 3.17 -0.59; Ta -0.18 -2.79 1.75; C 0.44 -1.40 3.15; C 1.23 2.45 -2.16; Ta -1.73 -0.36 3.02; Ta 0.97 0.63 -3.37; C -0.53 1.30 3.31"}, "moving_most_across_the_top": "the guest", "at_the_end": {"neighbours": {"C": {"count": 5, "shortest_Å": 2.18, "mean_Å": 2.29}, "Ta": {"count": 10, "shortest_Å": 2.83, "mean_Å": 3.25}}, "charge_e": 1.68, "volume_Å³": 5.4, "moment_μB": 0.0}, "jump_Å": 3.01, "neighbours_left_behind": 6, "other_atoms_that_moved_over_1_Å": ["Ta 2.7", "C 1.1"], "band": [[0.0, 0.0], [0.1, 1.41], [0.1, 1.85], [0.2, 2.27], [0.3, 2.95], [1.8, 3.34], [3.0, 2.86]], "moved_with_spin": false, "rise_in_the_cell's_pressure_from_start_to_top_GPa": -0.37}}, {"cell": 1, "doubts": ["Some of these results are doubtful; see the notes after them."], "solution_energy_eV": {"PBEsol": -0.96, "RPBE": -0.49}, "barrier_eV": {"r²SCAN": 1.53, "PBEsol": 1.78, "RPBE": 1.55}, "top_over_the_element_eV": {"PBEsol": 0.82, "RPBE": 1.07}, "end_over_start_eV": {"r²SCAN": 1.38, "PBEsol": 1.47, "RPBE": 1.35}, "log10_of_the_hop's_rate_per_s": {"100 °C": {"r²SCAN": -7.8, "PBEsol": -11.1, "RPBE": -8.1, "spread": 3.3}, "400 °C": {"r²SCAN": 1.7, "PBEsol": -0.2, "RPBE": 1.5, "spread": 1.9}}, "host_settled_by_eV": {"r²SCAN": 0.95}, "in_r²SCAN": {"start's_distance_from_the_void_Å": 0.5, "at_the_start": {"neighbours": {"C": {"count": 4, "shortest_Å": 2.16, "mean_Å": 2.37}, "Ta": {"count": 10, "shortest_Å": 2.7, "mean_Å": 3.15}}, "charge_e": 1.66, "volume_Å³": 5.3, "moment_μB": 0.0}, "host_atoms_displaced_over_1_Å_at_the_start": {"C": 2, "Ta": 1}, "rise_in_the_cell's_pressure_on_insertion_GPa": 0.58, "estimated_change_at_a_relaxed_volume_eV": {"solution_energy": -0.02, "barrier": -0.02}, "at_the_top": {"neighbours": {"C": {"count": 4, "shortest_Å": 2.06, "mean_Å": 2.18}, "Ta": {"count": 8, "shortest_Å": 2.84, "mean_Å": 3.1}}, "charge_e": 1.65, "volume_Å³": 5.0, "moment_μB": 0.0, "atoms_near": "C -1.90 0.41 0.69; C 0.61 -1.35 1.47; C 1.22 -0.56 -1.60; C -2.38 -0.62 -0.16; C 0.75 1.83 2.03; Ta 2.08 -1.94 0.05; Ta 1.67 2.37 0.18; Ta -1.30 2.31 1.28; Ta 0.60 1.09 -2.89; Ta -2.60 1.41 -1.21; Ta 1.86 0.00 2.64; Ta -0.94 -0.97 2.95; Ta -1.95 -1.52 -2.16; C -1.60 0.51 -2.93"}, "moving_most_across_the_top": "Ta, 2.9 Å from the guest", "at_the_end": {"neighbours": {"C": {"count": 4, "shortest_Å": 2.1, "mean_Å": 2.23}, "Ta": {"count": 7, "shortest_Å": 2.84, "mean_Å": 3.08}}, "charge_e": 1.65, "volume_Å³": 5.2, "moment_μB": 0.0}, "jump_Å": 2.68, "neighbours_left_behind": 11, "other_atoms_that_moved_over_1_Å": ["Ta 1.9"], "band": [[0.0, 0.0], [0.4, 0.1], [0.9, 0.32], [1.4, 0.32], [1.6, 0.36], [1.9, 0.7], [2.2, 1.22], [2.4, 1.44], [2.7, 1.33]], "other_bands'_tops_eV": ["1.44"], "moved_with_spin": false, "rise_in_the_cell's_pressure_from_start_to_top_GPa": 0.46}, "notes_on_the_results": {"doubts": ["The host settled by 0.9 eV around this guest, so its cell is no longer quite the one that other guests met."]}}, {"cell": 2, "doubts": ["Some of these results are doubtful; see the notes after them."], "solution_energy_eV": {"r²SCAN": 0.21, "PBEsol": -0.12, "RPBE": 0.32}, "barrier_eV": {"r²SCAN": 1.5, "PBEsol": 1.52, "RPBE": 1.34}, "top_over_the_element_eV": {"r²SCAN": 1.7, "PBEsol": 1.4, "RPBE": 1.66}, "end_over_start_eV": {"r²SCAN": -0.24, "PBEsol": -0.08, "RPBE": -0.17}, "log10_of_the_hop's_rate_per_s": {"100 °C": {"r²SCAN": -7.3, "PBEsol": -7.6, "RPBE": -5.2, "spread": 2.4}, "400 °C": {"r²SCAN": 1.9, "PBEsol": 1.8, "RPBE": 3.1, "spread": 1.3}}, "in_r²SCAN": {"start's_distance_from_the_void_Å": 0.3, "at_the_start": {"neighbours": {"C": {"count": 5, "shortest_Å": 2.09, "mean_Å": 2.26}, "Ta": {"count": 11, "shortest_Å": 2.66, "mean_Å": 3.03}}, "charge_e": 1.65, "volume_Å³": 4.6, "moment_μB": 0.0, "atoms_near": "C 1.18 1.66 0.45; C -0.29 0.30 -2.12; C -0.25 -0.62 2.16; C 0.08 -2.10 -0.91; C -2.33 -0.92 0.26; Ta -0.82 -2.33 1.01; Ta -1.75 -1.27 -1.73; Ta 1.12 1.86 -1.72; Ta -2.01 0.72 1.85; Ta 0.95 1.21 2.41; Ta 1.46 -1.08 -2.28; C -2.21 2.05 0.04; Ta 3.08 0.37 0.30; Ta -0.45 3.20 0.41; Ta -1.77 1.87 -2.09; Ta 1.62 -1.66 2.39; C 2.83 0.57 -1.80; Ta 1.92 -2.90 -0.25"}, "host_atoms_displaced_over_1_Å_at_the_start": {}, "rise_in_the_cell's_pressure_on_insertion_GPa": 0.89, "estimated_change_at_a_relaxed_volume_eV": {"solution_energy": -0.01, "barrier": -0.09}, "at_the_top": {"neighbours": {"C": {"count": 3, "shortest_Å": 2.23, "mean_Å": 2.32}, "Ta": {"count": 11, "shortest_Å": 2.75, "mean_Å": 3.09}}, "charge_e": 1.59, "volume_Å³": 5.6, "moment_μB": 0.0, "atoms_near": "C -0.51 -0.83 2.01; C -0.59 0.14 -2.18; C -0.22 -2.23 -1.02; Ta 0.75 1.76 -1.98; C -0.47 2.16 1.68; Ta -1.12 -2.44 0.88; C -2.66 -1.06 0.16; Ta -2.24 0.70 1.67; Ta 1.20 -1.19 -2.35; Ta 0.50 0.84 2.80; Ta 3.00 -0.04 0.17; Ta -2.01 -1.39 -1.80; C 2.49 0.50 -1.85; Ta 1.38 -1.87 2.26; C -2.67 1.95 -0.16; Ta -1.06 3.24 0.11; C 2.44 0.01 2.43; Ta 1.61 -3.07 -0.38; Ta -2.11 1.68 -2.24"}, "moving_most_across_the_top": "C, 2.8 Å from the guest", "at_the_end": {"neighbours": {"C": {"count": 4, "shortest_Å": 2.08, "mean_Å": 2.21}, "Ta": {"count": 9, "shortest_Å": 2.71, "mean_Å": 2.92}}, "charge_e": 1.62, "volume_Å³": 4.7, "moment_μB": 0.0}, "jump_Å": 3.68, "neighbours_left_behind": 11, "other_atoms_that_moved_over_1_Å": [], "band": [[0.0, 0.0], [0.4, 0.63], [0.4, 1.48], [0.2, 1.33], [0.4, 1.43], [0.8, 0.49], [2.1, 0.32], [3.2, 0.02], [3.3, 0.8], [3.4, 0.3], [3.7, -0.25]], "other_bands'_tops_eV": ["1.63", "1.74 (unfinished)", "3.65 (unfinished)"], "moved_with_spin": false, "rise_in_the_cell's_pressure_from_start_to_top_GPa": 1.53}, "notes_on_the_results": {"doubts": ["The motion across the top is chiefly that of other atoms, so the barrier of the hopping atom's own step may differ."]}}, {"cell": 2, "solution_energy_eV": {"r²SCAN": -0.03, "PBEsol": -0.2, "RPBE": 0.15}, "barrier_eV": {"r²SCAN": 1.75, "PBEsol": 1.53, "RPBE": 1.49}, "top_over_the_element_eV": {"r²SCAN": 1.72, "PBEsol": 1.33, "RPBE": 1.64}, "end_over_start_eV": {"r²SCAN": 1.34, "PBEsol": 1.13, "RPBE": 1.25}, "log10_of_the_hop's_rate_per_s": {"100 °C": {"r²SCAN": -10.7, "PBEsol": -7.8, "RPBE": -7.3, "spread": 3.4}, "400 °C": {"r²SCAN": 0.1, "PBEsol": 1.7, "RPBE": 2.0, "spread": 1.9}}, "in_r²SCAN": {"start's_distance_from_the_void_Å": 2.4, "at_the_start": {"neighbours": {"C": {"count": 4, "shortest_Å": 2.08, "mean_Å": 2.21}, "Ta": {"count": 9, "shortest_Å": 2.71, "mean_Å": 2.93}}, "charge_e": 1.62, "volume_Å³": 4.7, "moment_μB": 0.0, "atoms_near": "C -1.05 1.00 -1.49; C -1.92 -1.11 -0.08; C 0.48 1.87 1.12; C 2.13 -0.85 0.20; Ta 2.22 1.55 -0.05; Ta -1.40 -1.64 1.78; Ta 1.44 -0.65 2.31; Ta -1.35 -0.96 -2.30; Ta -1.03 2.70 -0.28; Ta 1.02 -2.72 -0.31; Ta -0.86 1.27 2.66; Ta -3.03 0.62 -0.36; C 0.41 -2.15 -2.26; Ta 0.72 1.25 -2.84; C 0.47 -2.63 1.92; C 3.40 -0.51 -0.39; C -2.47 2.06 1.40"}, "host_atoms_displaced_over_1_Å_at_the_start": {}, "rise_in_the_cell's_pressure_on_insertion_GPa": 1.34, "estimated_change_at_a_relaxed_volume_eV": {"solution_energy": -0.03, "barrier": -0.06}, "at_the_top": {"neighbours": {"C": {"count": 3, "shortest_Å": 2.21, "mean_Å": 2.33}, "Ta": {"count": 11, "shortest_Å": 2.74, "mean_Å": 3.09}}, "charge_e": 1.57, "volume_Å³": 5.8, "moment_μB": 0.0}, "moving_most_across_the_top": "C, 5.3 Å from the guest", "at_the_end": {"neighbours": {"C": {"count": 3, "shortest_Å": 2.17, "mean_Å": 2.22}, "Ta": {"count": 11, "shortest_Å": 2.72, "mean_Å": 3.05}}, "charge_e": 1.56, "volume_Å³": 5.3, "moment_μB": 0.0}, "jump_Å": 3.55, "neighbours_left_behind": 9, "other_atoms_that_moved_over_1_Å": ["C 2.1", "C 1.2"], "band": [[0.0, 0.0], [0.3, 0.63], [0.5, 0.93], [1.4, 0.5], [2.8, 0.62], [3.3, 1.68], [3.5, 1.26]], "other_bands'_tops_eV": ["1.73", "2.66 (unfinished)", "3.59 (unfinished)"], "moved_with_spin": false, "rise_in_the_cell's_pressure_from_start_to_top_GPa": 1.01}}, {"cell": 3, "doubts": ["Some of these results are doubtful; see the notes after them."], "solution_energy_eV": {"PBEsol": -1.83, "RPBE": -1.32}, "barrier_eV": {"r²SCAN": 0.71, "PBEsol": 0.77, "RPBE": 0.69}, "top_over_the_element_eV": {"PBEsol": -1.06, "RPBE": -0.63}, "end_over_start_eV": {"r²SCAN": 0.54, "PBEsol": 0.62, "RPBE": 0.52}, "log10_of_the_hop's_rate_per_s": {"100 °C": {"r²SCAN": 3.3, "PBEsol": 2.5, "RPBE": 3.6, "spread": 1.1}, "400 °C": {"r²SCAN": 7.8, "PBEsol": 7.4, "RPBE": 8.0, "spread": 0.6}}, "host_settled_by_eV": {"r²SCAN": 1.24}, "in_r²SCAN": {"start's_distance_from_the_void_Å": 0.4, "at_the_start": {"neighbours": {"C": {"count": 5, "shortest_Å": 2.4, "mean_Å": 2.46}, "Ta": {"count": 9, "shortest_Å": 3.13, "mean_Å": 3.25}}, "charge_e": 1.67, "volume_Å³": 5.9, "moment_μB": 0.0}, "host_atoms_displaced_over_1_Å_at_the_start": {"C": 6, "Ta": 3}, "rise_in_the_cell's_pressure_on_insertion_GPa": 0.11, "estimated_change_at_a_relaxed_volume_eV": {"solution_energy": 0.0, "barrier": -0.05}, "at_the_top": {"neighbours": {"C": {"count": 4, "shortest_Å": 2.08, "mean_Å": 2.32}, "Ta": {"count": 6, "shortest_Å": 2.66, "mean_Å": 3.06}}, "charge_e": 1.63, "volume_Å³": 5.9, "moment_μB": 0.0}, "moving_most_across_the_top": "the guest", "at_the_end": {"neighbours": {"C": {"count": 5, "shortest_Å": 2.07, "mean_Å": 2.23}, "Ta": {"count": 7, "shortest_Å": 2.68, "mean_Å": 3.0}}, "charge_e": 1.64, "volume_Å³": 5.2, "moment_μB": 0.0}, "jump_Å": 2.02, "neighbours_left_behind": 8, "other_atoms_that_moved_over_1_Å": [], "band": [[0.0, 0.0], [0.3, 0.1], [0.6, 0.34], [1.0, 0.6], [1.3, 0.7], [1.7, 0.59], [2.0, 0.52]], "other_bands'_tops_eV": ["0.70", "5.14 (unfinished)", "5.14 (unfinished)"], "moved_with_spin": false, "rise_in_the_cell's_pressure_from_start_to_top_GPa": 0.8}, "notes_on_the_results": {"doubts": ["The host settled by 1.2 eV around this guest, so its cell is no longer quite the one that other guests met."]}}, {"cell": 3, "solution_energy_eV": {"r²SCAN": -0.25, "PBEsol": -0.42, "RPBE": -0.08}, "barrier_eV": {"r²SCAN": 2.71, "PBEsol": 2.74, "RPBE": 2.6}, "top_over_the_element_eV": {"r²SCAN": 2.46, "PBEsol": 2.33, "RPBE": 2.53}, "end_over_start_eV": {"r²SCAN": 1.19, "PBEsol": 1.33, "RPBE": 1.24}, "log10_of_the_hop's_rate_per_s": {"100 °C": {"r²SCAN": -23.8, "PBEsol": -24.2, "RPBE": -22.3, "spread": 1.9}, "400 °C": {"r²SCAN": -7.2, "PBEsol": -7.4, "RPBE": -6.3, "spread": 1.1}}, "in_r²SCAN": {"start's_distance_from_the_void_Å": 0.4, "at_the_start": {"neighbours": {"C": {"count": 5, "shortest_Å": 2.13, "mean_Å": 2.28}, "Ta": {"count": 7, "shortest_Å": 2.68, "mean_Å": 2.89}}, "charge_e": 1.61, "volume_Å³": 4.8, "moment_μB": 0.0}, "host_atoms_displaced_over_1_Å_at_the_start": {}, "rise_in_the_cell's_pressure_on_insertion_GPa": 1.17, "estimated_change_at_a_relaxed_volume_eV": {"solution_energy": -0.03, "barrier": -0.08}, "at_the_top": {"neighbours": {"C": {"count": 4, "shortest_Å": 1.9, "mean_Å": 1.96}, "Ta": {"count": 7, "shortest_Å": 2.61, "mean_Å": 3.01}}, "charge_e": 1.63, "volume_Å³": 4.5, "moment_μB": 0.0}, "moving_most_across_the_top": "the guest", "at_the_end": {"neighbours": {"C": {"count": 6, "shortest_Å": 1.99, "mean_Å": 2.14}, "Ta": {"count": 6, "shortest_Å": 2.62, "mean_Å": 2.8}}, "charge_e": 1.64, "volume_Å³": 4.2, "moment_μB": 0.0}, "jump_Å": 2.57, "neighbours_left_behind": 6, "other_atoms_that_moved_over_1_Å": [], "band": [[0.0, 0.0], [0.2, 0.15], [0.6, 0.75], [1.1, 2.09], [1.6, 2.73], [2.1, 2.08], [2.5, 1.35], [2.6, 1.14]], "other_bands'_tops_eV": ["2.73", "2.84", "9.05 (unfinished)"], "moved_with_spin": false, "rise_in_the_cell's_pressure_from_start_to_top_GPa": 1.17}}], "run_times": ["a search for paths on the learned potential PET-MAD-S 1.6 (113 atoms): 2,768 s on 16 vCPUs (AMD EPYC).", "r²SCAN relaxations and elastic bands in our DFT code, for a guest in a void, 14 runs (113 atoms): 34 to 137 s each on one H100.", "searches for saddles and their ends with a learned potential, and not DFT, 8 runs (113 atoms): 10 to 127 s each on one shared H100.", "searches for lower electronic states, and single points in r²SCAN, PBEsol and RPBE, in our DFT code, 9 runs (112 to 113 atoms): 33 to 122 s each on one H100.", "a search for paths on the learned potential PET-MAD-S 1.6 (113 atoms): 1,835 s on 4 vCPUs (AMD EPYC).", "r²SCAN relaxation of an element's crystal in our DFT code (2 atoms): 7 s on 8 vCPUs (AMD EPYC).", "PBEsol relaxation of an element's crystal in our DFT code (2 atoms): 6 s on 8 vCPUs (AMD EPYC).", "RPBE relaxation of an element's crystal in our DFT code (2 atoms): 7 s on 8 vCPUs (AMD EPYC).", "searches for lower electronic states, and single points in r²SCAN, PBEsol and RPBE, in our DFT code, 2 runs (112 atoms): 33 to 38 s each on one H200."]}